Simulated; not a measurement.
{"formula": "Na2B4O7", "space_group": "P-1", "property": "vacancy", "of": {"defect": "Na vacancy", "charge": 0}, "method": {"name": "r²SCAN supercell, relaxed in a fixed cell", "program": "dft", "known_error": "In 25 pure metals the vacancy's energy was 0.3 eV from the measured one on average and up to 1.1 eV off, and five vacancies other than O's in compounds with a gap were 0.2 to 1.1 eV too low; no alloy or metallic compound was checked, and of magnetic compounds only two oxides, whose O vacancies were 0.3 and 0.9 eV too high."}, "notes": ["Only the neutral defect was calculated, though in a crystal with a gap a charged one may cost less.", "An element's sites are numbered in the order in which the structure lists them.", "The remaining notes are on the crystal's structure and ground state.", "The gap in r²SCAN is typically 20 to 30% too narrow, by our tests."], "values": {"formation_energy_with_its_atom_put_in_its_element_eV": null, "element_as": null, "change_of_net_moment_muB": null}, "structure": {"cell": {"a": 6.704, "b": 9.591, "c": 13.264, "alpha": 104.31, "beta": 91.76, "gamma": 106.2}, "sites": [["Na", "2i", 0.0397, 0.3523, 0.3849], ["Na", "2i", 0.073, 0.3222, 0.876], ["Na", "2i", 0.1728, 0.8981, 0.5289], ["Na", "2i", 0.2117, 0.908, 0.0244], ["Na", "2i", 0.3663, 0.5959, 0.1985], ["Na", "2i", 0.4317, 0.6043, 0.7022], ["B", "2i", 0.0445, 0.6193, 0.3302], ["B", "2i", 0.0794, 0.6251, 0.8293], ["B", "2i", 0.1949, 0.2508, 0.0768], ["B", "2i", 0.2008, 0.8988, 0.3024], ["B", "2i", 0.2031, 0.0982, 0.2187], ["B", "2i", 0.2624, 0.2804, 0.5974], ["B", "2i", 0.2627, 0.8994, 0.7995], ["B", "2i", 0.2678, 0.1064, 0.7223], ["B", "2i", 0.3208, 0.1691, 0.4116], ["B", "2i", 0.3699, 0.1627, 0.9144], ["B", "2i", 0.3774, 0.6798, 0.4549], ["B", "2i", 0.4198, 0.6505, 0.9263], ["O", "2i", 0.0272, 0.3179, 0.0854], ["O", "2i", 0.0624, 0.4843, 0.2572], ["O", "2i", 0.1523, 0.7472, 0.2842], ["O", "2i", 0.158, 0.1254, 0.1278], ["O", "2i", 0.1634, 0.6396, 0.4343], ["O", "2i", 0.1664, 0.3866, 0.6541], ["O", "2i", 0.1734, 0.946, 0.2129], ["O", "2i", 0.1951, 0.2322, 0.4853], ["O", "2i", 0.195, 0.1862, 0.966], ["O", "2i", 0.2089, 0.7479, 0.7814], ["O", "2i", 0.2137, 0.9522, 0.7153], ["O", "2i", 0.2197, 0.139, 0.6332], ["O", "2i", 0.2328, 0.5613, 0.8707], ["O", "2i", 0.2746, 0.0024, 0.3954], ["O", "2i", 0.2762, 0.2044, 0.3113], ["O", "2i", 0.3602, 0.2084, 0.8139], ["O", "2i", 0.3664, 0.0008, 0.8898], ["O", "2i", 0.4037, 0.361, 0.1213], ["O", "2i", 0.4286, 0.7443, 0.0242], ["O", "2i", 0.454, 0.7617, 0.5557], ["O", "2i", 0.4952, 0.3575, 0.619]], "relaxed_in": "r²SCAN", "starting_structure": "a measured one from the Crystallography Open Database"}, "ground_state": {"method": "r²SCAN", "program": "dft", "energy_above_hull_meV_per_atom": 0, "magnetic_order": "none"}, "notes_on_the_results": {"notes": ["Its energy isn't settled. Of the 101 atoms over 5.0 Å away, it moves 1 by more than the 0.5 Å that is allowed. The largest such move is Na's 0.59 Å, so the supercell may be too small for it, or the crystal unstable. In a supercell of 156 atoms that repeats every 10.1 Å, the calculation gave 4.67 eV for the vacancy on Na3, against bcc Na (space group Im-3m). The cell's net moment changed by 1.00 μB. A lone vacancy's energy in this crystal may be very different, so nothing here counts as a value. A learned potential (PET-OMat) gave DFT its first guess.", "The remaining notes are on the crystal's structure and ground state.", "Another structure of this formula, a measured one (COD 1570775) in space group P-1 too but with its atoms arranged differently, lies 7 meV per atom above the crystal."]}, "run_times": {"this_property": ["Choice of a supercell: 1 s on 16 vCPUs (Intel Xeon).", "The learned potential PET-OMat, relaxations of a supercell with a vacancy (155 atoms, 6 defect positions): 13 min on 16 vCPUs (Intel Xeon).", "r²SCAN relaxation in a fixed cell, 27 runs (4 k-points): from 42 s (155 atoms, 6 steps) to 2.4 min (155 atoms, spin-polarised, 10 steps) on 16 vCPUs, summing to 35 min.", "r²SCAN single point, 37 runs: from 12 s (78 atoms, 8 k-points) to 8.0 min (155 atoms, 12 k-points, spin-polarised) on 16 vCPUs, summing to 41 min.", "Together these used 24 vCPU-hours.", "Its runs, timed or not, include those on the perfect crystal, but not any shared ones behind its element's energy."]}}